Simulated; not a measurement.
{"material": "amorphous Hf₇₄Al₁₇Sc₉ oxynitride with 17% N", "family": "amorphous high-κ oxides", "design": {"base": "Hf", "second": "Al", "second_percent": 17, "third": "Sc", "third_percent": 9, "fourth": null, "fourth_percent": 0, "nitrogen": 17}, "nominal_atomic_percent": {"Al": 6.24, "Hf": 27.17, "N": 10.76, "O": 52.52, "Sc": 3.3}, "method": "One cell of this glass, which learned potentials quenched from the melt and DFT then relaxed. One cell's values scatter about the glass's. Springs kept the hot anions from pairing. So fast a quench leaves more disorder than a real glass has, and the composition may really crystallise or unmix. VASP then calculated the cells in r²SCAN+rVV10 at one k-point, without spin. A cell counts as relaxed if no force is over 0.15 eV/Å. A learned potential proposes how the ions follow a strain or a field, and directions in which it slides are pinned. That can leave one cell's modulus a fifth too high. The moduli are Voigt's averages, an upper bound. Neighbours are counted within 1.32 times the cation's usual distance to its three nearest anions, and their means are over the cations. The mean bond length averages each kind of bond's median. The formation energy is from the elements' crystals and molecules, whose runs had their own cutoff and k-meshes, with no correction. The electrons' responses are plain r²SCAN's. The spectrum is of independent electrons on a finer mesh, with the empty bands raised by HSE06's shift. Tauc's line is fitted where α is 30,000 to 200,000 per cm, and no gap is given where it ends well below the cells' lowest transitions. The index is at 633 nm, from ε∞ in a finite field, with that spectrum's dispersion.", "check_against_measurements": {"summary": "Against measurements on dense films and bulk glasses of oxides and oxynitrides, this method's mean error, and its root-mean-square error in a change, were: density 1% low and 5% (45 cases); Young's modulus 18% low and 21% (29 cases); index 1% high and 3% (34 cases); dielectric constant κ 3% low and 37% (76 cases); Tauc gap 13% low and 23% (31 cases, and 1 with no value). Over amorphous materials of all sorts, they were 1% high and 2% for 50 bond lengths, and 1% high and 13% for 53 coordination numbers. No formation energy or thermal conductivity was compared.", "properties": {"density": {"bar": "met", "least_change_taken_as_resolved": "12%"}, "Young's modulus": {"bar": "missed, with an error in a change of 21% (23% among films), against a bar of 11% and 64% for predicting no change", "least_change_taken_as_resolved": "26%"}, "refractive index": {"bar": "missed, with an error in a change of 4.1% among films, against a bar of 3.5% and 19% for predicting no change", "least_change_taken_as_resolved": "7%"}, "dielectric constant κ": {"bar": "missed, with an error in a change of 37% (45% among films), against a bar of 15% and 90% for predicting no change", "least_change_taken_as_resolved": "57%"}, "Tauc gap": {"bar": "missed, with an error in a change of 23%, against a bar of 9% and 39% for predicting no change", "least_change_taken_as_resolved": "26%"}, "mean bond length": {"bar": "missed, with an error in a change of 2.7% among films, against a bar of 2% and 22% for predicting no change", "least_change_taken_as_resolved": "4%"}, "mean coordination number": {"bar": "missed, with an error in a change of 13% (15% among films), against a bar of 10% and 69% for predicting no change", "least_change_taken_as_resolved": "17%"}}}, "atoms_in_the_cell": {"Al": 7, "Hf": 27, "N": 11, "O": 54, "Sc": 4}, "density_g_per_cm3": 8.25, "youngs_modulus_gpa": 147.713, "mean_coordination": 5.921, "mean_bond_length_angstrom": 2.09, "formation_energy_ev_per_atom": -3.295, "static_dielectric_constant": 20.258, "refractive_index": 2.158, "tauc_gap_ev": 4.196, "bulk_modulus_gpa": 118.265, "shear_modulus_gpa": 57.172, "electronic_dielectric_constant": 4.479, "hse06_gap_between_levels_at_gamma_ev": 3.909, "failures": [], "structure_from_the_learned_potential": {"cubic_cell_side_angstrom": 10.784, "positions_angstrom": {"Al": [[1.041, 5.852, 8.479], [1.474, 8.183, 10.02], [0.352, 8.3, 1.914], [6.791, 4.31, 10.45], [6.321, 2.83, 2.508], [4.038, 4.572, 8.92], [3.686, 7.929, 1.579]], "Hf": [[4.835, 5.113, 3.61], [9.142, 9.264, 10.052], [2.119, 10.512, 2.674], [9.041, 0.827, 7.694], [9.385, 8.988, 4.997], [1.817, 7.402, 4.799], [6.199, 7.219, 9.664], [5.54, 2.105, 7.74], [7.219, 1.179, 10.67], [4.103, 2.452, 0.41], [6.293, 8.187, 4.756], [10.438, 3.003, 2.317], [5.4, 10.697, 2.805], [2.072, 5.435, 1.04], [7.075, 7.675, 1.725], [0.481, 0.97, 5.385], [2.721, 4.356, 6.166], [10.005, 3.585, 9.541], [6.368, 10.008, 7.495], [3.51, 10.19, 5.645], [8.542, 10.77, 2.616], [10.391, 4.111, 5.777], [2.811, 2.646, 3.335], [1.43, 0.562, 10.338], [8.143, 5.42, 3.931], [7.139, 5.493, 7.334], [7.685, 2.416, 5.225]], "N": [[6.646, 4.057, 3.884], [5.292, 5.835, 8.468], [9.5, 3.79, 3.892], [5.424, 0.927, 0.99], [8.112, 10.27, 0.571], [6.893, 1.309, 3.482], [9.726, 2.241, 6.325], [7.265, 1.072, 6.747], [6.947, 9.321, 2.977], [4.486, 3.434, 2.259], [6.025, 0.61, 9.131]], "O": [[3.56, 6.236, 2.298], [4.7, 0.558, 6.735], [8.726, 1.984, 9.351], [2.534, 1.527, 1.439], [5.349, 8.138, 0.733], [1.562, 3.956, 2.356], [0.648, 5.453, 10.159], [6.586, 3.529, 6.699], [6.014, 6.407, 5.874], [4.468, 9.163, 4.016], [1.935, 8.302, 2.83], [7.11, 3.075, 0.899], [3.806, 3.348, 7.591], [0.954, 1.506, 3.375], [7.551, 9.328, 5.869], [3.321, 1.134, 9.821], [3.893, 3.661, 4.755], [1.477, 2.913, 5.437], [6.088, 6.702, 3.23], [8.681, 5.153, 6.002], [8.479, 6.196, 2.113], [5.441, 3.342, 9.636], [1.93, 0.313, 6.752], [7.532, 7.238, 8.171], [0.654, 2.322, 9.937], [8.147, 7.564, 10.698], [1.116, 5.52, 5.389], [3.54, 6.154, 5.225], [10.22, 10.27, 6.577], [0.056, 4.542, 7.828], [5.086, 8.831, 6.352], [9.384, 1.517, 1.677], [5.198, 8.818, 8.901], [3.183, 4.313, 10.486], [6.298, 5.799, 0.389], [10.666, 10.462, 9.193], [0.82, 7.585, 8.489], [2.704, 5.619, 7.914], [8.268, 7.354, 4.565], [9.512, 0.252, 4.365], [3.666, 0.8, 3.861], [9.814, 8.953, 2.895], [1.592, 10.045, 4.563], [2.62, 7.333, 0.23], [8.192, 9.828, 8.429], [3.667, 9.761, 1.532], [10.694, 8.108, 0.142], [0.437, 6.451, 1.91], [9.797, 4.089, 0.712], [2.639, 8.391, 6.397], [2.309, 9.612, 9.462], [0.145, 7.945, 5.665], [0.854, 10.148, 1.183], [8.102, 4.639, 9.263]], "Sc": [[9.717, 6.152, 0.574], [1.033, 9.407, 7.473], [4.514, 10.262, 10.227], [4.327, 7.061, 7.013]]}}, "structure_relaxed_by_dft": {"cubic_cell_side_angstrom": 10.77, "positions_angstrom": {"Al": [[1.037, 5.85, 8.472], [1.487, 8.182, 10.02], [0.353, 8.284, 1.923], [6.778, 4.311, 10.432], [6.306, 2.848, 2.524], [4.021, 4.547, 8.907], [3.69, 7.926, 1.581]], "Hf": [[4.847, 5.135, 3.665], [9.155, 9.241, 10.033], [2.105, 10.499, 2.676], [9.047, 0.831, 7.701], [9.382, 8.982, 5.003], [1.815, 7.387, 4.797], [6.182, 7.21, 9.628], [5.529, 2.078, 7.755], [7.255, 1.169, 10.685], [4.12, 2.458, 0.423], [6.299, 8.176, 4.739], [10.405, 2.983, 2.295], [5.373, 10.694, 2.807], [2.087, 5.428, 1.053], [7.084, 7.684, 1.684], [0.485, 0.974, 5.374], [2.716, 4.338, 6.171], [9.994, 3.607, 9.528], [6.38, 9.964, 7.481], [3.511, 10.169, 5.644], [8.513, 10.742, 2.631], [10.382, 4.112, 5.758], [2.803, 2.652, 3.339], [1.456, 0.581, 10.337], [8.128, 5.43, 3.916], [7.116, 5.462, 7.301], [7.677, 2.411, 5.231]], "N": [[6.639, 4.06, 3.895], [5.274, 5.812, 8.449], [9.486, 3.785, 3.878], [5.43, 0.899, 0.974], [8.098, 10.196, 0.588], [6.871, 1.311, 3.475], [9.726, 2.23, 6.323], [7.259, 1.075, 6.755], [6.922, 9.313, 2.981], [4.473, 3.431, 2.277], [6.051, 0.589, 9.137]], "O": [[3.57, 6.234, 2.313], [4.708, 0.531, 6.74], [8.715, 2.0, 9.354], [2.541, 1.516, 1.434], [5.339, 8.148, 0.714], [1.543, 3.932, 2.328], [0.65, 5.435, 10.151], [6.552, 3.516, 6.688], [5.977, 6.341, 5.808], [4.445, 9.14, 4.005], [1.934, 8.296, 2.829], [7.068, 3.08, 0.901], [3.79, 3.325, 7.586], [0.936, 1.501, 3.352], [7.541, 9.356, 5.835], [3.336, 1.152, 9.799], [3.888, 3.659, 4.758], [1.471, 2.906, 5.415], [6.119, 6.7, 3.203], [8.661, 5.124, 5.98], [8.493, 6.225, 2.11], [5.432, 3.343, 9.618], [1.937, 0.32, 6.745], [7.455, 7.261, 8.077], [0.637, 2.323, 9.941], [8.159, 7.525, 10.629], [1.118, 5.509, 5.377], [3.522, 6.15, 5.224], [10.216, 10.257, 6.568], [0.053, 4.546, 7.811], [5.092, 8.804, 6.324], [9.287, 1.526, 1.642], [5.163, 8.796, 8.867], [3.18, 4.304, 10.476], [6.292, 5.807, 0.383], [10.66, 10.466, 9.177], [0.822, 7.581, 8.495], [2.697, 5.609, 7.91], [8.263, 7.35, 4.593], [9.508, 0.262, 4.353], [3.641, 0.796, 3.873], [9.797, 8.932, 2.903], [1.577, 10.023, 4.569], [2.627, 7.324, 0.236], [8.197, 9.812, 8.42], [3.656, 9.754, 1.533], [10.698, 8.095, 0.151], [0.453, 6.438, 1.922], [9.761, 4.097, 0.711], [2.633, 8.378, 6.397], [2.309, 9.614, 9.458], [0.147, 7.925, 5.662], [0.844, 10.137, 1.177], [8.074, 4.646, 9.22]], "Sc": [[9.712, 6.153, 0.573], [1.035, 9.405, 7.477], [4.524, 10.253, 10.215], [4.32, 7.055, 7.002]]}}, "run_times": ["melt and quench on the learned potential PET-MAD-S 1.6 (with VASP's single points, to correct its pressure), 6 runs (98 to 103 atoms): 7,075 to 11,044 s each on 4 vCPUs (AMD EPYC).", "r²SCAN+rVV10 relaxation in VASP, 6 runs (98 to 103 atoms): 369 to 1,730 s each on 16 vCPUs (AMD EPYC, Intel Xeon).", "r²SCAN response to a field in VASP, 4 runs (101 to 103 atoms): 1,512 to 2,001 s each on 16 vCPUs (AMD EPYC).", "r²SCAN+rVV10 force constants in VASP, 4 runs (101 to 103 atoms): 668 to 852 s each on 16 vCPUs (AMD EPYC).", "r²SCAN+rVV10 elastic constants in VASP, 6 runs (98 to 103 atoms): 1,024 to 1,846 s each on 16 vCPUs (AMD EPYC).", "HSE06 levels in VASP, 4 runs (101 to 103 atoms): 234 to 420 s each on 16 vCPUs (AMD EPYC).", "r²SCAN optical spectrum in VASP, 4 runs (101 to 103 atoms): 751 to 1,111 s each on 16 vCPUs (AMD EPYC)."]}